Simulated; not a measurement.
{"formula": "Rb4SnSiSe6", "space_group": "P1", "property": "Mössbauer parameters", "of": {"nucleus": "119Sn"}, "method": {"name": "r²SCAN+rVV10", "program": "dft", "known_error": "In our tests its isomer shifts missed 27 measured ones by 0.12 mm/s on average, and its splittings were typically a quarter off, and too large for tin(II)."}, "notes": ["The parameters are for atoms at rest. Velocities are for the γ ray of 23.87 keV. The splitting has the sign of eQVzz, for the excited level's tabulated quadrupole moment Q of −132 mb (Stone, IAEA, INDC(NDS)-0833, 2021).", "The isomer shift is against CaSnO₃ or SnO₂, from the density at the nucleus by a straight line that is fitted to the measured shifts of 27 sites. How well it ranks similar crystals hasn't been tested.", "Spin–orbit coupling is left out, which can move the gradients at and beside Sn. In our tests it moved some heavy elements' by next to nothing, and Bi's in Bi₂Se₃ by over half.", "Where the asymmetry is near 1, the signs and Vzz's axis say little.", "The remaining notes are on the crystal's structure and ground state.", "The gap in r²SCAN+rVV10 is typically 20 to 30% too narrow, by our tests."], "structure": {"cell": {"a": 7.11, "b": 7.703, "c": 8.907, "alpha": 73.39, "beta": 70.14, "gamma": 65.38}, "sites": [["Rb", "1a", 0, 0, 0], ["Rb", "1a", 0.1776, 0.3966, 0.2581], ["Rb", "1a", 0.4266, 0.7525, 0.4467], ["Rb", "1a", 0.7414, 0.6563, 0.8164], ["Sn", "1a", 0.7145, 0.1483, 0.4442], ["Si", "1a", 0.4498, 0.2631, 0.8177], ["Se", "1a", 0.257, 0.5683, 0.8531], ["Se", "1a", 0.3382, 0.1781, 0.6342], ["Se", "1a", 0.4657, 0.0328, 0.0365], ["Se", "1a", 0.701, 0.4028, 0.2023], ["Se", "1a", 0.796, 0.2497, 0.6629], ["Se", "1a", 0.9242, 0.8082, 0.4091]], "relaxed_in": "r²SCAN+rVV10", "starting_structure": "a calculated one from the Open Quantum Materials Database"}, "values": {"sites": {"Sn": {"isomer_shift_mm_per_s": 1.49, "quadrupole_splitting_mm_per_s": 1.12, "Vzz_1e21_V_per_m2": -12.1, "asymmetry": 0.84, "Vzz_axis": "at 29° to its shortest bond (to Se)"}}}, "ground_state": {"method": "r²SCAN+rVV10", "program": "dft", "energy_above_hull_meV_per_atom": 5, "magnetic_order": "none"}, "notes_on_the_results": {"notes": ["By Löwdin's projections, Sn's valence shell holds 1.22 s and 2.13 p electrons, of which the p orbital along the axis of Vzz holds 0.74 electrons, and the two across it 0.69 each on average. These counts move charge from anions to cations, so they compare only between sites with like neighbours, and to about 0.03 electron. In our tests an imbalance of under 0.2 electron followed the gradient poorly. In a few test crystals an s electron was worth about +3.6 mm/s of shift, and a p electron −0.4."]}, "run_times": {"this_property": ["r²SCAN+rVV10 single point with electric field gradients (12 atoms, 120 k-points): 27 s on 16 vCPUs (Intel Xeon).", "r²SCAN+rVV10 single point (12 atoms, 120 k-points): 56 s on 16 vCPUs (Intel Xeon).", "Together these used 22 vCPU-minutes."]}}